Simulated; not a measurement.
{"formula": "NaPbB5O9", "space_group": "P2_1/c", "property": "point defect", "of": {"defect": "Fe on Na's site"}, "method": {"name": "r²SCAN supercell at one k-point, searched from several starting structures in PBEsol, relaxed in VASP, given its energies by single points in our DFT code, corrected for its size, and set against HSE06's band edges", "program": "VASP 6.6.1 for the supercells' structures, with our DFT code for their energies, our DFT code for the band edges and the permittivity, and pydefect 0.10.1 for the correction", "known_error": "Twenty-nine levels of Ti to Cu, nearly all in tetrahedral semiconductors, were 0.2 eV from measured ones on average, but both in gaps of over 3.5 eV were 0.8 too high; formation energies were 0.5 eV off for Schottky and Frenkel pairs, nearly all in halides, and a like calculation of neutral oxygen vacancies was 0.8 eV off. All those tests but the oxygen vacancies' had VASP's energies for the supercells, and not our DFT code's. The cells weren't relaxed again in our DFT code, which would usually change the energies only slightly. A capture's relaxation and emission peak are more sensitive to that."}, "notes": ["Charges from +3 to −3 were calculated, in a supercell of 128 atoms whose images lie 9.4 Å apart. There, at one mean-value k-point, away from Γ, VASP relaxed 44 defect structures with PBEsol, and then, with r²SCAN, the best at each charge that the defect held. A relaxation stops, often at its first step in the second functional, once it is predicted to gain under 4 meV more in the first or 8 meV in the second, and that gain is counted. One that runs out of steps may have up to 50 meV left. The size correction (after Kumagai and Oba) uses a static permittivity of 6.2 to 10.6 by axis.", "The remaining notes are on the crystal's structure and ground state.", "The gap in r²SCAN is typically 20 to 30% too narrow, by our tests.", "With spin–orbit coupling a gap in r²SCAN is usually too narrow, so it needn't be nearer the real one than the gap without."], "caution": "Some of these results are doubtful; see the notes after them.", "structure": {"cell": {"a": 6.525, "b": 13.067, "c": 8.594, "beta": 104.74}, "sites": [["Na", "4e", 0.0351, 0.0886, 0.3704], ["Pb", "4e", 0.4107, 0.7112, 0.4442], ["B", "4e", 0.0449, 0.1516, 0.8535], ["B", "4e", 0.0806, 0.2455, 0.1178], ["B", "4e", 0.2934, 0.5516, 0.7538], ["B", "4e", 0.3349, 0.1129, 0.7257], ["B", "4e", 0.4105, 0.562, 0.1314], ["O", "4e", 0.0044, 0.6733, 0.4933], ["O", "4e", 0.0107, 0.7436, 0.7556], ["O", "4e", 0.0828, 0.5636, 0.7211], ["O", "4e", 0.2463, 0.1934, 0.6024], ["O", "4e", 0.267, 0.1287, 0.8706], ["O", "4e", 0.2722, 0.0139, 0.6492], ["O", "4e", 0.3334, 0.6526, 0.0731], ["O", "4e", 0.3715, 0.0426, 0.3181], ["O", "4e", 0.4309, 0.6264, 0.7312]], "relaxed_in": "r²SCAN", "starting_structure": "a measured one from the Crystallography Open Database"}, "values": {"host_band_gap_eV": 5.95, "stable_charges": [2, 1, 0, -2, -3], "transition_levels": [{"charges": "+2/+1", "above_valence_band_eV": 1.68, "below_conduction_band_eV": 4.26}, {"charges": "+1/0", "above_valence_band_eV": 3.98, "below_conduction_band_eV": 1.96}, {"charges": "0/-2", "above_valence_band_eV": 5.15, "below_conduction_band_eV": 0.79}, {"charges": "-2/-3", "above_valence_band_eV": 5.58, "below_conduction_band_eV": 0.37}], "formation_energy_with_fermi_level_at_valence_band_top_eV": {"+2": -3.46, "+1": -1.78, "0": 2.21, "-1": 7.46, "-2": 12.51, "-3": 18.09}, "formation_energy_with_fermi_level_in_mid_gap_eV": 1.2, "growth_for_these_energies": {"favours_the_defect": "most", "chemical_potentials_from_elements_at_0_K_eV": {"Fe": 0.0, "Na": -2.12}, "in_equilibrium_with": ["elemental Fe", "solid PbB₄O₇ from the Materials Project", "solid Fe₃O₄ from the Materials Project", "solid Na₂B₈O₁₃ from the Materials Project"]}, "unpaired_electrons": {"+2": 5, "+1": 4, "0": 3, "-2": 3, "-3": 2}, "capture_of_a_carrier": {"charge_before": 0, "captures": "hole", "zero_phonon_line_eV": 3.98, "relaxation_energy_eV": 1.11, "mean_phonon_energy_meV": 73, "huang_rhys_factor": null, "classical_barrier_to_nonradiative_capture_eV": 1.86, "emission_peak_if_radiative_eV": 2.87, "emission_width_at_300_K_eV": 0.71}}, "ground_state": {"method": "r²SCAN", "program": "our DFT code", "energy_above_hull_meV_per_atom": 0, "magnetic_order": "none"}, "notes_on_the_results": {"notes": ["Aligned by the mean electrostatic potential, HSE06's valence-band top lies 0.61 eV below r²SCAN's, and its conduction-band bottom 0.26 eV above r²SCAN's, whose gap is 5.08 eV with the supercell's settings. These values leave out spin–orbit coupling, which narrows the ground state's gap by 0.43 eV. Unless it is said below, a deep level stays put while those edges move, so its depth changes by that edge's shift.", "The formation energies and levels are from single points in our DFT code with r²SCAN, at the same k-point, on the structures that VASP relaxed: the perfect cell's and the defect's at charges of +3, +2, +1, 0, −1, −2 and −3. The elements' energies are our DFT code's too, as the chemical potentials are. The structures, the spins, the orbitals that decide which states count and the relaxation that follows a capture are VASP's. So are r²SCAN's own gap and band edges above, and the energy by which the perfect crystal traps a carrier, which therefore compares only roughly with the energies here.", "The level (0/−2) takes more than one electron at once (negative U), and there the charge −1 lies 0.10 eV higher.", "At a charge of +1, with four unpaired electrons and 95% of the atoms' spin on one Fe, it has 7 O at 2.16 to 2.68 Å and 1 B at 2.79 Å, where Na had 7 O at 2.38 to 2.70 Å and 1 B at 2.84 Å. At a charge of 0, with three unpaired electrons and 93% of the atoms' spin on one Fe, it has 5 O at 2.10 to 2.80 Å and 1 B at 2.93 Å, where Na had 7 O at 2.38 to 2.70 Å and 1 B at 2.84 Å (of which 3 O are now 2.85 to 3.82 Å away), and lies 1.1 Å off the site. At a charge of +2, with five unpaired electrons and 85% of the atoms' spin on one Fe, it has 7 O at 1.82 to 2.74 Å and 1 B at 2.72 Å, where Na had 7 O at 2.38 to 2.70 Å and 1 B at 2.84 Å, and one O atom has moved 0.9 Å towards the defect's site. At a charge of −2, with three unpaired electrons and 94% of the atoms' spin on one Fe, it has 3 O at 2.05 to 2.61 Å and 1 B at 2.08 Å, where Na had 7 O at 2.38 to 2.70 Å and 1 B at 2.84 Å (of which 1 B is now 4.08 Å away and 4 O are now 3.33 to 3.99 Å away), and lies 1.5 Å off the site, and one O atom has moved 1.4 Å off its site. At a charge of −3, with two unpaired electrons and 85% of the atoms' spin on one Fe, it has 1 B at 2.05 Å, 3 O at 2.10 to 2.79 Å and 2 Pb at 2.61 to 2.79 Å, where Na had 7 O at 2.38 to 2.70 Å and 1 B at 2.84 Å (of which 1 B is now 4.48 Å away and 4 O are now 3.65 to 4.50 Å away), and lies 2.0 Å off the site, and one O atom has moved 1.4 Å off its site.", "At a charge of 0 the defect can capture a hole from the valence-band top, which frees 3.98 eV. The atoms then move, by 10.1 amu^½ Å in mass-weighted distance, and give 1.11 eV to phonons, so the emission peaks at 2.87 eV. Of that relaxation, 0.37 eV is the correction for the cell's size, mostly for the ions' polarisation beyond it. The motion and its forces are only those within the cell. By the forces that set off that motion, the phonons' mean energy is 73 meV, and so the Huang–Rhys factor is 15. That makes the band 0.67 eV wide at half its height in the cold, and 0.71 eV at 300 K. The two states' parabolas cross 1.9 eV up, which is the classical barrier to capture without light. Any error in HSE06's gap passes into these energies. Stiff modes rule the phonons' mean energy, and far softer ones the atoms' motion, so that Huang–Rhys factor can't be trusted. This isn't the light of a transition within Fe's own d or f shells, which wasn't calculated. The hole is taken from its band's edge, though by this method it first traps itself in this crystal, by 1.08 eV, which would lower the zero-phonon line by as much. In our tests in GaN, this method's emission peaks were 0.15 to 0.9 eV too low.", "At a charge of +3 at least one starting structure didn't settle, or rearranged the whole cell, and is left out. Where Fe has a partly filled d or f shell, its levels are less sure, since r²SCAN misplaces such a shell.", "With the Fermi level at the valence-band top, the formation energy is −1.79 eV at a charge of +3. By these runs that charge is never stable, and in a larger cell the defect may not keep it.", "O₂ is taken as no richer than at 1000 K and 1 bar, and all else is at 0 K. With the Fermi level less than 1.78 eV above the valence-band top its energy is below zero, so it would form until it had pushed the Fermi level back.", "By this method, the last electron at a charge of −2 and −3 is bound hardly more deeply, if at all, than one that traps itself in the perfect crystal, which gains 0.92 eV with its self-interaction avoided. So it may belong or pass to the host, and those charges may not be stable. At a charge of −3 it has moved so far that it is really an interstitial beside a vacancy. Only the nearest neighbours are listed, so longer bonds may be left out. In such a compound of Pb, HSE06's gap may be too wide as well as too narrow, and the levels' depths err with it. The edges' error also passes into the formation energies of charged states, and of those with a shallow or localised carrier.", "The remaining notes are on the crystal's structure and ground state.", "The ground state's band edges weren't searched for again with spin–orbit coupling, so its gap with that may be too wide."]}, "run_times": {"this_property": ["Our DFT code, r²SCAN single point (64 atoms, 20 k-points): 11 s on 16 vCPUs (AMD EPYC).", "Our DFT code, HSE06 single point with band energies (64 atoms, 8 k-points, bands at 1 k-point): 4.0 min on 32 vCPUs (AMD EPYC).", "Our DFT code, r²SCAN single point with band energies (64 atoms, 45 k-points, bands at 4 k-points): 17 s on 16 vCPUs (AMD EPYC).", "Our DFT code, r²SCAN DFPT Γ-point phonons, permittivity and Born charges with their ground state (64 atoms, 20 k-points, further k-points of its own for the field's response): 5.8 min on 16 vCPUs (AMD EPYC).", "pydefect, finite-size charge corrections, 52 runs: 2 to 4 s each on 4 vCPUs, summing to 2.4 min.", "Our DFT code, r²SCAN single point, 8 runs (128 atoms, 1 k-point): from 75 s to 4.0 min (spin-polarised) on 4 vCPUs (Intel Xeon), summing to 23 min.", "Its runs, timed or not, include those on the perfect crystal, and any on an element, but not those behind its hull of competing phases."]}}